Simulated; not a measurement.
{"formula": "LaYSb2", "space_group": "R-3m", "property": "electric field gradients and quadrupole couplings", "method": {"name": "r²SCAN+rVV10", "program": "dft", "known_error": "In our tests on 74 crystals, 83 quadrupole couplings of various elements lay typically 10% from the measured ones, and within 25% four times in five, though small ones can be far off."}, "notes": ["The gradients are for atoms at rest. Vzz is the tensor's principal value of largest size. A coupling is the size of eQVzz/h, for the isotope's tabulated quadrupole moment Q (Stone, IAEA, INDC(NDS)-0833, 2021).", "Spin–orbit coupling is left out, which can move the gradients at and beside Sb. In our tests it moved some heavy elements' by next to nothing, and Bi's in Bi₂Se₃ by over half."], "caution": "Some of these results are doubtful; see the notes after them.", "values": {"sites": {"La": {"Vzz_1e21_V_per_m2": 0.72, "asymmetry": 0.0, "isotope": "139La", "quadrupole_coupling_size_MHz": 3.59, "highest_NQR_line_MHz": 0.77}, "Y": {"Vzz_1e21_V_per_m2": -0.28, "asymmetry": 0.0}, "Sb": {"Vzz_1e21_V_per_m2": 0.05, "asymmetry": 0.0, "Vzz_axis": "along c", "isotope": "121Sb", "quadrupole_coupling_size_MHz": 0.666, "highest_NQR_line_MHz": 0.2}}}, "structure": {"cell": {"a": 4.5, "c": 21.983}, "sites": [["La", "3a", 0, 0, 0], ["Y", "3b", 0, 0, 0.5], ["Sb", "6c", 0, 0, 0.2456]], "relaxed_in": "r²SCAN+rVV10", "starting_structure": "a calculated one from the Alexandria database"}, "ground_state": {"method": "r²SCAN+rVV10", "program": "dft", "energy_above_hull_meV_per_atom": 6, "magnetic_order": "none"}, "notes_on_the_results": {"notes": ["By Löwdin's projections, Sb's p orbital along the axis of Vzz holds 1.32 electrons, and the two across it 1.32 each on average. These counts move charge from anions to cations, so they compare only between sites with like neighbours, and to about 0.03 electron. In our tests an imbalance of under 0.2 electron followed the gradient poorly.", "At La and Y, a coarser mesh of k-points may change the gradient by up to a quarter, or by 0.04 × 10²¹ V/m² where it is small."]}, "run_times": {"this_property": ["r²SCAN+rVV10 single point with electric field gradients, 2 runs (4 atoms): 9 s (2,916 k-points) and 17 s (8,788 k-points) on 16 vCPUs (AMD EPYC).", "r²SCAN+rVV10 single point (4 atoms, 1,728 k-points): 26 s on 4 vCPUs (AMD EPYC).", "Together these used 8.7 vCPU-minutes."]}}